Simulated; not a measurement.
{"formula": "Pd0.746Al0.254", "space_group": "Fm-3m", "property": "random alloy", "of": {"alloy": "Pd1-xAlx", "x": 0.254}, "method": {"name": "r²SCAN on a special quasirandom cell of 63 atoms, at 0 K and without the entropy of mixing", "program": "The DFT code, and icet 4.0 for the arrangement", "known_error": "In our tests on eight alloys of two metals, the mixing energy missed the measured or fitted one by 17 meV per atom on average, and by 48 in Cu–Au."}, "notes": ["The cell's spins were started in the ferromagnetic order that was found for Pd. No other start was tried, so a lower state may exist, and a real alloy's spins may be disordered. The mixing energy is taken from each end member's own lowest state, which for Al has no moments.", "The distances are means over each shared site's 12 nearest atoms.", "The formation energy is relative to fcc Pd (ferromagnetic in r²SCAN, unlike the real metal; the moments lower it by about 10 meV per atom) and fcc Al.", "Our list of phases has no other structure of this formula, so none was compared."], "structure": {"cell": {"a": 3.887}, "sites": [[{"Pd": 0.746, "Al": 0.254}, "4a", 0, 0, 0]], "relaxed_in": "r²SCAN", "starting_structure": "one between the relaxed Pd and Al, both begun in the structure of Pd, which is a measured one from the Crystallography Open Database"}, "values": {"mixing_energy_meV_per_atom": -556.9, "interaction_parameter_eV_per_shared_site": -2.939, "formation_energy_eV_per_atom": -0.557, "net_spin_moment_μB_per_atom": 0.0, "density_g_per_cm3": 9.76, "volume_Å3_per_atom": 14.68, "volume_above_vegards_law_percent": -3.5, "mean_nearest_neighbour_distances_Å": {"Pd–Pd": 2.79, "Pd–Al": 2.67, "Al–Al": 2.97}}, "ground_state": {"method": "r²SCAN", "program": "dft", "energy_above_hull_meV_per_atom": 104}, "notes_on_the_results": {"notes": ["Among measured and predicted phases the hull is of Pd13Al5 (C2/m) and Pd5Al (Pnma), and lies 661 meV per atom below the end members in this structure, from which the mixing energy is taken.", "The mixing energy takes the end members on their usual meshes, and would be −556.4 meV per atom with them on the cell's own k-points. In our tests on small cells of metals, the k-points left errors of up to 4 meV per atom in the mixing energy.", "The cell ended with next to no moment.", "The structure is the supercell's average, in Pd's symmetry, and the atoms lie up to 0.60 Å from its sites. A learned potential took the relaxation's first steps, and DFT finished it."]}, "run_times": {"this_property": ["r²SCAN single point, 13 runs: from 1 s (1 atom, 15×15×15 k-mesh, light settings) to 2.9 min (1 atom, 7,560 k-points, spin-polarised) on 4 vCPUs, summing to 4.6 min.", "r²SCAN single point (63 atoms, 120 k-points): 14 min on 16 vCPUs (AMD EPYC).", "r²SCAN relaxation, 7 runs (1 atom): from 1 s (13×13×13 k-mesh, 2 steps) to 19 s (24×24×24 k-mesh, spin-polarised, 4 steps) on 4 vCPUs, summing to 47 s.", "r²SCAN relaxation, 2 runs (63 atoms, 48 k-points, spin-polarised, 4 steps): 44 to 87 min each on 16 vCPUs.", "r²SCAN single point with band energies, 2 runs (1 atom): 1 s (14×14×14 k-mesh, bands at 376 k-points) and 10 s (24×24×24 k-mesh, bands at 413 k-points, spin-polarised) on 4 vCPUs.", "The learned potential PET-MAD, first guess at the structure, which DFT may not use (1 atom): 12 s on 4 vCPUs (Intel Xeon).", "The learned potential PET-OMat, relaxations of the shaken end members, with the choice of their supercell (63 atoms): 35 s on 4 vCPUs (Intel Xeon).", "icet and the learned potential PET-OMat, search for a special quasirandom structure, and its relaxation to start DFT from (63 atoms): 37 s on 4 vCPUs (Intel Xeon).", "Together these used 39 vCPU-hours.", "Its runs, timed or not, include those on its pure end members."]}}